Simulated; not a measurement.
{"formula": "Mg3Mn4S8", "space_group": "C2/m", "property": "relaxed structure and formation energy", "method": {"name": "r²SCAN", "program": "dft", "known_error": "On magnetic metals in our tests, it missed measured formation enthalpies by 0.08 eV per atom and volumes by 2% on average. Its competing phases and elements may have used any of our builds. Put on one zero, their energies agreed within 0.13 meV per atom in nine of ten, but about one magnetic run in fifty ended in another state."}, "notes": ["A learned potential took the relaxation's first steps, and DFT finished it. No distortion of lower symmetry was looked for, except any that an order of spins or orbitals brings, so the crystal may be unstable against one.", "The hull is built from a list of measured and predicted phases of these elements, in the same method. Most of those were relaxed by a learned potential and then loosely by DFT, which in a few left the potential's cell as it was.", "In our tests the cohesive energies of 22 transition metals missed by 0.4 eV per atom on average, and a compound carries its elements' errors in proportion.", "The states at the Fermi level are averaged over about 0.1 eV.", "A label such as Mg1 counts that element's sites, in the structure's order.", "The formation energy is relative to hcp Mg, antiferromagnetic δ-Mn (lower in r²SCAN than its usual form) and orthorhombic S₈.", "Our list of phases has no other structure of this formula, so none was compared.", "Without a U, r²SCAN can turn an insulating sulfide or selenide with moments into a metal, as r²SCAN did GaV₄S₈ in our tests, though most such metals had no gap in HSE06 either.", "r²SCAN can give a metal moments that are too large, or that the real one lacks, and can choose the wrong order."], "caution": "Some of these results are doubtful; see the notes after them.", "values": {"formation_energy_eV_per_atom": -1.242, "energy_above_hull_meV_per_atom": 34, "cohesive_energy_eV_per_atom": 4.02, "band_gap_eV": 0.0, "states_at_fermi_level_per_eV_per_atom": 0.17, "unenhanced_sommerfeld_coefficient_mJ_per_K2_per_mol_of_atoms": 0.41, "density_g_per_cm3": 3.37, "volume_Å3_per_atom": 18.05, "magnetic_order": "ferrimagnetic", "kind_of_order_is_decided_in_this_method": false, "net_moment_μB_per_formula_unit": 8.0, "dimensions_of_bonding": 3, "is_polar": false, "nearest_neighbours_Å": {"Mn–S": 2.4, "Mg–S": 2.57}, "neighbours": {"Mg1 and Mg2": "6 S at 2.57 to 2.58 Å [MgS₆ octahedron, angles 84 to 96°]", "Mn1 and Mn3": "6 S at 2.56 to 2.57 Å [MnS₆ octahedron, angles 84 to 96°]", "Mn2": "6 S (2 at 2.40, 2 at 2.45 and 2 at 2.46 Å) [MnS₆ octahedron]", "S1": "3 Mn (1 at 2.56 and 2 at 2.57 Å) and 3 Mg at 2.57 Å", "S2": "3 Mn (1 at 2.46 and 2 at 2.57 Å) and 2 Mg at 2.57 Å", "S3": "4 Mn (1 at 2.45 and 3 at 2.57 Å) and 1 Mg at 2.57 Å", "S4": "2 Mn at 2.40 and 2.56 Å and 3 Mg (2 at 2.57 and 1 at 2.58 Å)"}, "shortest_distances_of_other_pairs_Å": {"Mg–Mg": 3.63, "Mg–Mn": 3.63, "Mn–Mn": 3.63}, "lowest_mixture_of_other_formulas": [{"formula": "MgS", "space_group": "Fm-3m", "share_of_atoms": 0.4, "formation_energy_eV_per_atom": -1.677, "structure_is_from": "the Materials Project"}, {"formula": "MnS", "space_group": "F-43m", "share_of_atoms": 0.4, "formation_energy_eV_per_atom": -1.12, "structure_is_from": "the Materials Project"}, {"formula": "MnS2", "space_group": "P-3m1", "share_of_atoms": 0.2, "formation_energy_eV_per_atom": -0.782, "structure_is_by_analogy": true}], "energy_above_that_mixture_meV_per_atom": 34}, "structure": {"cell": {"a": 10.265, "b": 10.258, "c": 7.263, "beta": 134.92}, "sites": [["Mg", "2a", 0, 0, 0], ["Mg", "4e", 0.25, 0.25, 0], ["Mn", "2b", 0, 0.5, 0], ["Mn", "2d", 0, 0.5, 0.5], ["Mn", "4f", 0.25, 0.25, 0.5], ["S", "4g", 0, 0.2501, 0], ["S", "4h", 0, 0.2603, 0.5], ["S", "4i", 0.2609, 0, 0.4998], ["S", "4i", 0.2678, 0, 0.0342]], "relaxed_in": "r²SCAN", "before_relaxation": {"source": "a calculated one from the Alexandria database", "space_group": "C2/m", "cell": {"a": 10.262, "b": 10.286, "c": 7.255, "beta": 134.83}, "sites": [["Mg", "2a", 0, 0, 0], ["Mg", "4e", 0.25, 0.25, 0], ["Mn", "2b", 0, 0.5, 0], ["Mn", "2d", 0, 0.5, 0.5], ["Mn", "4f", 0.25, 0.25, 0.5], ["S", "4g", 0, 0.25, 0], ["S", "4h", 0, 0.2621, 0.5], ["S", "4i", 0.2607, 0, 0.5028], ["S", "4i", 0.2681, 0, 0.033]]}}, "notes_on_the_results": {"notes": ["Through its 6 S, Mg1 shares edges with 4 Mg and 6 Mn, and corners with 6 Mn. Through its 6 S, Mg2 shares edges with 2 Mg and 8 Mn, and corners with 6 Mg (Mg–S–Mg 172 to 180°). Through its 6 S, Mn1 shares edges with 4 Mg and 6 Mn, and corners with 6 Mg. Through its 6 S, Mn2 shares edges with 6 Mg and 6 Mn. Through its 6 S, Mn3 shares edges with 6 Mg and 4 Mn, and corners with 6 Mn (Mn–S–Mn 175 to 180°).", "The MnS in the mixture lies 45 meV per atom below its usual form, which is in space group Fm-3m (COD 9008675).", "The magnetic order is undecided, since the lowest states are too close to rank with confidence.", "Its electrons could fill whole bands, but these overlap the next by at least 0.81 eV."]}, "run_times": {"relaxation_and_ground_state": ["The learned potential PET-OMat, first guess at the structure, which DFT may not use (15 atoms): 10 s on 4 vCPUs (Intel Xeon).", "r²SCAN single point (15 atoms, 48 k-points, spin-polarised): 19 s on 4 vCPUs (AMD EPYC).", "r²SCAN single point, 19 runs (spin-polarised): from 10 s (15 atoms, 192 k-points, light settings) to 55 s (30 atoms, 180 k-points) on 16 vCPUs (AMD EPYC), summing to 7.6 min.", "r²SCAN relaxation, 4 runs (spin-polarised): from 28 s (15 atoms, 144 k-points, 6 steps) to 48 s (15 atoms, 360 k-points, 5 steps) on 16 vCPUs (AMD EPYC), summing to 2.6 min.", "r²SCAN single point with band energies, 2 runs (15 atoms, 360 k-points, spin-polarised): 26 s (bands at 34 k-points) and 53 s (bands at 239 k-points) on 16 vCPUs (AMD EPYC).", "Together these used 3.1 vCPU-hours."]}}